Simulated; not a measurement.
{"film": "amorphous SiO₂ of ordinary density, built by bond switching", "guest": "Fe", "method": "Plane-wave PAW DFT in our DFT code, at Γ, in fixed periodic cells with one added atom of the guest. Many starts were proposed by a learned potential, and r²SCAN found every structure here, with a cutoff of 330 eV, coarse grids and a held total spin. Energies are single points at those structures, with a free spin and the program's search for lower electronic states, in r²SCAN, r²SCAN+rVV10 and PBEsol at 570 eV, and in HSE06 and DD-PBE0 at 510 eV. (The cutoffs are smooth, and the program's warnings quote their upper ends, 10% higher.) Another method may prefer another site, spin or path than r²SCAN's. DD-PBE0 is PBE0 with 1/ε∞ of exact exchange, here 0.47. A full shell with a wide gap was tested for a magnetic state only in r²SCAN. There is no spin–orbit coupling, and no thermal or zero-point term. A cell's highest filled and lowest empty Kohn–Sham levels are given where they lie at the guest, shifted for its images, which can put them outside the gap.", "cells": "The film is modelled by 5 periodic cells, with no surface, which were chosen from 12 for a low energy and a wide gap. Each was built from chosen groups, with no dangling bond, by Wooten, Winer and Weaire's bond switching on our own rough springs, at a chosen 2.2 g/cm³, so its chemistry is assumed, and a deposited film has more defects. The learned potential PET-MAD-S 1.6 then relaxed each, with or without a brief anneal, and kept whichever of 50 or more local disturbances lowered it, and r²SCAN+rVV10 relaxed it to zero stress. This record uses 2 of them.", "check_against_measurements": "We found no measured energy of solution or charge level to check these against. Ten ions' bonds in silica, two silicate glasses and As₂Se₃ were a mean of 3.7% from those in X-ray absorption, and mostly too long, which missed our mark of 3%. The measured ions have compensating charges nearby, which these lack, and six are in a glass of another composition.", "known_errors": "Cells scatter by a median 0.14 eV, and in 10 trials another seed's first search moved the stablest energy by a mean of 0.15 eV (each about 6% of a typical one), and at worst by 0.65 eV. In cells four times as large, 9 energies at charge +1 moved by a mean of 0.02 eV (about 1%), 16 at +2 by 0.10 eV (2%), and 10 at higher charges by 0.25 eV (5%), and at worst by 0.53 eV. About a tenth of charged sites have a potential that is centred away from the guest, and can be further off. VASP's r²SCAN, at the same structures, differed from 21 energies of solution by a mean of 0.04 eV (1.5%). A search twice as hard found a site over 0.1 eV lower for 16 of 81 charges, and ended that much higher for 3. Real films have rarer and deeper sites, and other defects, than a few small cells do, and their density may differ.", "film_alone": {"atoms_in_a_cell": {"Si": 36, "O": 72}, "density_g_per_cm3": 2.27, "r²SCAN_permittivity_at_Γ_as_a_median_of_three_cells": {"static": 3.81, "optical": 2.13}, "gap_at_Γ_eV": {"r²SCAN": 6.45, "r²SCAN+rVV10": 6.32, "PBEsol": 5.72, "HSE06": 7.55, "DD-PBE0": 10.63}}, "definitions": "An energy of solution is that of moving one atom from its own crystal (ferromagnetic bcc Fe, relaxed in each semilocal method on a dense mesh), or from the vacuum, to the lowest site found in a cell. Any electrons go to or from the middle of that method's gap. A real contact sets another Fermi level, and each eV higher adds the charge × 1 eV, so a negative energy needn't mean that the metal dissolves. A charge is the whole cell's, and needn't be the guest's oxidation state. Its images are corrected by Kumagai and Oba's scheme. Charges from −1 to +3 were tried. A learned potential relaxed over 100 starts in a cell, in its voids and its bonds, and at each charge r²SCAN relaxed the lowest few and some others. In cell 1 r²SCAN also started from low sites found there for Cu. In cell 2 r²SCAN also started from low sites found there for Sr. The guest replaces no atom, so a slow reaction with the film could end lower. A charge has values only if r²SCAN leaves no loose electron, hole or spin in the film in at least half of the cells, though the film's own bonds may take up or give a pair of electrons. A level under 0 or over the gap lies in a band. Two of the film's atoms count as bonded up to 0.33 Å over their covalent radii's sum, unless both are Si, Ge, B or P and they share two or more N, O or C neighbours. A bond is listed as broken or made only if their distance also changes by over 0.5 Å, and a metal's contacts with metals, Si or Ge aren't listed.", "stablest_charge_at_mid-gap": {"r²SCAN": "+1", "r²SCAN+rVV10": "+1", "PBEsol": "+1", "HSE06": "+1", "DD-PBE0": "+2"}, "its_mean_energy_of_solution_eV": {"from_its_crystal": {"r²SCAN": 2.87, "r²SCAN+rVV10": 2.8, "PBEsol": 3.66}, "from_the_free_atom": {"r²SCAN": -1.75, "r²SCAN+rVV10": -2.09, "PBEsol": -2.0, "HSE06": -1.5, "DD-PBE0": -2.07}}, "references'_moments_μB": {"the_free_atom": 4.0, "an_atom_of_its_crystal": {"r²SCAN": 2.6, "r²SCAN+rVV10": 2.6, "PBEsol": 2.1}}, "mean_charge_levels_over_the_valence_edge_eV": {"r²SCAN": {"+3/+2": -0.94, "+2/+1": 2.49, "+1/0": 3.69, "0/−1": 5.2}, "r²SCAN+rVV10": {"+3/+2": -0.95, "+2/+1": 2.49, "+1/0": 3.7, "0/−1": 5.16}, "PBEsol": {"+3/+2": -0.87, "+2/+1": 2.06, "+1/0": 3.23, "0/−1": 4.65}, "HSE06": {"+3/+2": -0.51, "+2/+1": 3.54, "+1/0": 4.54, "0/−1": 6.29}, "DD-PBE0": {"+3/+2": 1.01, "+2/+1": 5.84, "+1/0": 6.45, "0/−1": 8.63}}, "methods_agree_on": {"the_stablest_charge": false, "the_sign_from_its_crystal": true, "the_sign_from_the_free_atom": true}, "by_charge": {"−1": {"mean_from_its_crystal_eV": {"r²SCAN": 5.32, "r²SCAN+rVV10": 5.34, "PBEsol": 5.82}, "mean_from_the_free_atom_eV": {"r²SCAN": 0.69, "r²SCAN+rVV10": 0.45, "PBEsol": 0.17, "HSE06": 1.77, "DD-PBE0": 2.9}, "r²SCAN_lowest_sites": {"cell 1": {"from_its_crystal_eV": 5.54, "charge_correction_in_that_eV": 0.28, "film's_bonds_changed": {"broken": {"Si–O": 1}, "made": {"Si–O": 1}}, "neighbours_Å": "O 2.04, Si 2.28", "guest's_Bader_charge_e": 0.34, "cell's_moment_μB": 3.0, "guest's_Hirshfeld_moment_μB": 2.97, "highest_filled_level": {"over_the_film's_valence_edge_eV": 5.23, "share_on_the_guest": 0.92}, "lowest_empty_level": {"over_the_film's_valence_edge_eV": 6.89, "share_on_the_guest": 0.48}, "atoms_within_3.6_Å_of_the_guest_xyz": "O -0.19 -1.67 -1.16; Si 0.08 2.28 -0.09; Si -1.75 -2.02 -1.58; O 2.34 -2.00 -0.66; O -1.27 2.84 -0.84; O -2.77 -1.62 -0.40; Si 1.12 -2.64 -1.50; O 1.36 2.81 -0.98; O 0.28 3.18 1.31"}, "cell 2": {"from_its_crystal_eV": 5.1, "charge_correction_in_that_eV": 0.4, "film's_bonds_changed": {"broken": {"Si–O": 1}}, "neighbours_Å": "O 1.87, Si 2.20, O 2.33", "guest's_Bader_charge_e": 0.54, "cell's_moment_μB": 3.0, "guest's_Hirshfeld_moment_μB": 2.93, "highest_filled_level": {"over_the_film's_valence_edge_eV": 6.07, "share_on_the_guest": 0.76}, "atoms_within_3.6_Å_of_the_guest_xyz": "O -1.08 0.11 -1.52; Si 1.60 -1.49 0.26; O 1.82 1.45 -0.20; Si -1.88 -0.97 -2.32; O -2.82 -1.14 0.85; O 1.67 -2.45 -1.11; Si 3.10 0.75 0.56; O 3.17 -0.83 0.27; O -0.90 -2.21 2.29; O 0.03 3.10 -1.29; Si 1.59 2.90 -0.87; O 1.57 -2.72 1.41; O -1.25 3.18 1.00"}}}, "0": {"mean_from_its_crystal_eV": {"r²SCAN": 3.34, "r²SCAN+rVV10": 3.33, "PBEsol": 4.03}, "mean_from_the_free_atom_eV": {"r²SCAN": -1.29, "r²SCAN+rVV10": -1.55, "PBEsol": -1.63, "HSE06": -0.74, "DD-PBE0": -0.41}, "r²SCAN_lowest_sites": {"cell 1": {"from_its_crystal_eV": 3.82, "film's_bonds_changed": {"broken": {"Si–O": 1}}, "neighbours_Å": "O 1.82, O 2.12, Si 2.40", "guest's_Bader_charge_e": 1.0, "cell's_moment_μB": 4.0, "guest's_Hirshfeld_moment_μB": 3.52, "highest_filled_level": {"over_the_film's_valence_edge_eV": 3.06, "share_on_the_guest": 0.37}, "lowest_empty_level": {"over_the_film's_valence_edge_eV": 4.85, "share_on_the_guest": 0.8}, "atoms_within_3.6_Å_of_the_guest_xyz": "O 1.21 -1.00 -0.93; O -0.26 1.94 0.81; Si -1.64 -1.64 0.61; O 2.10 1.05 1.40; O -2.45 1.50 -0.47; Si 0.86 1.89 2.05; Si 2.06 -2.14 -0.20; O -1.39 -2.72 -0.61; Si -1.76 2.63 0.44; O -3.12 -0.94 0.29; O 0.20 1.07 3.28; O 3.05 -1.39 0.86; Si -3.41 0.21 -0.81; O 1.26 -3.24 0.69"}, "cell 2": {"from_its_crystal_eV": 2.86, "film's_bonds_changed": {"broken": {"Si–O": 1}}, "neighbours_Å": "O 1.81, O 2.26, Si 2.34", "guest's_Bader_charge_e": 0.97, "cell's_moment_μB": 4.0, "guest's_Hirshfeld_moment_μB": 3.61, "highest_filled_level": {"over_the_film's_valence_edge_eV": 3.11, "share_on_the_guest": 0.92}, "lowest_empty_level": {"over_the_film's_valence_edge_eV": 4.88, "share_on_the_guest": 0.8}, "atoms_within_3.6_Å_of_the_guest_xyz": "O -0.85 -0.24 -1.58; O 1.83 1.30 -0.24; Si 1.64 -1.66 0.18; O -2.75 -1.24 0.78; O 1.57 -2.46 -1.24; O 0.07 2.90 -1.39; Si -1.79 -1.20 -2.42; O -1.20 2.90 0.86; Si 3.17 0.66 0.49; O 3.14 -0.94 0.22; O -0.86 -2.37 2.17; Si 1.63 2.76 -0.97; O 1.57 -2.86 1.30; O -1.77 1.31 2.75"}}}, "+1": {"mean_from_its_crystal_eV": {"r²SCAN": 2.87, "r²SCAN+rVV10": 2.8, "PBEsol": 3.66}, "mean_from_the_free_atom_eV": {"r²SCAN": -1.75, "r²SCAN+rVV10": -2.09, "PBEsol": -2.0, "HSE06": -1.5, "DD-PBE0": -1.55}, "r²SCAN_lowest_sites": {"cell 1": {"from_its_crystal_eV": 2.85, "charge_correction_in_that_eV": 0.43, "film's_bonds_changed": "none", "neighbours_Å": "O 2.04, O 2.10, O 2.20, O 2.20", "guest's_Bader_charge_e": 0.86, "cell's_moment_μB": 3.0, "guest's_Hirshfeld_moment_μB": 2.88, "highest_filled_level": {"over_the_film's_valence_edge_eV": 3.81, "share_on_the_guest": 0.89}, "atoms_within_3.6_Å_of_the_guest_xyz": "O 0.13 1.82 0.90; O 0.62 -0.08 -2.01; O -2.00 -0.42 0.80; O -0.32 -2.01 -0.84; Si 0.18 -1.63 -2.33; Si -2.90 0.71 -0.02; Si 1.58 2.17 1.62; O -2.67 0.63 -1.61; Si -0.03 -3.19 0.26; Si 0.68 1.27 -2.94; Si -1.11 2.96 0.88; O -1.04 -2.77 1.44; O -2.44 2.18 0.44; Si -2.43 -1.96 1.20; O 2.80 1.84 0.65; O 1.54 -3.00 0.59; O -0.69 2.11 -2.67"}, "cell 2": {"from_its_crystal_eV": 2.89, "charge_correction_in_that_eV": 0.44, "film's_bonds_changed": "none", "neighbours_Å": "O 1.99, O 2.04, O 2.38", "guest's_Bader_charge_e": 0.84, "cell's_moment_μB": 3.0, "guest's_Hirshfeld_moment_μB": 2.92, "highest_filled_level": {"over_the_film's_valence_edge_eV": 3.06, "share_on_the_guest": 0.86}, "lowest_empty_level": {"over_the_film's_valence_edge_eV": 5.12, "share_on_the_guest": 0.72}, "atoms_within_3.6_Å_of_the_guest_xyz": "O 0.86 -0.79 -1.61; O -0.14 1.04 1.75; O -2.21 0.21 0.85; O 2.78 -0.40 0.04; Si -1.64 0.58 2.32; Si 2.48 -0.40 -1.56; O -2.61 -1.41 -1.14; Si 0.05 -1.10 -3.03; Si 1.13 1.53 2.68; Si -3.37 -0.50 -0.04; O -0.88 0.18 -3.31; O 2.23 0.39 2.64"}}}, "+2": {"mean_from_its_crystal_eV": {"r²SCAN": 3.61, "r²SCAN+rVV10": 3.47, "PBEsol": 4.45}, "mean_from_the_free_atom_eV": {"r²SCAN": -1.02, "r²SCAN+rVV10": -1.42, "PBEsol": -1.21, "HSE06": -1.26, "DD-PBE0": -2.07}, "r²SCAN_lowest_sites": {"cell 1": {"from_its_crystal_eV": 3.53, "charge_correction_in_that_eV": 1.7, "film's_bonds_changed": "none", "neighbours_Å": "O 1.99, O 2.02, O 2.02, O 2.11", "guest's_Bader_charge_e": 1.48, "cell's_moment_μB": 4.0, "guest's_Hirshfeld_moment_μB": 3.65, "highest_filled_level": {"over_the_film's_valence_edge_eV": -0.46, "share_on_the_guest": 0.91}, "lowest_empty_level": {"over_the_film's_valence_edge_eV": 1.17, "share_on_the_guest": 0.88}, "atoms_within_3.6_Å_of_the_guest_xyz": "O 0.27 1.81 0.77; O 0.62 0.02 -1.92; O -1.86 -0.36 0.70; O -0.18 -1.93 -0.82; Si 0.28 -1.56 -2.35; Si -2.83 0.78 -0.06; O -2.52 0.70 -1.63; O -0.90 -2.66 1.42; Si 0.09 -3.16 0.26; Si 1.68 2.21 1.62; Si -2.33 -1.91 1.18; O -2.33 2.22 0.43; Si -0.99 3.00 0.85; Si 0.77 1.33 -2.95; O 1.65 -2.94 0.59; O 2.93 1.81 0.73; O -0.60 2.18 -2.72"}, "cell 2": {"from_its_crystal_eV": 3.68, "charge_correction_in_that_eV": 1.67, "film's_bonds_changed": "none", "neighbours_Å": "O 2.05, O 2.11, O 2.13, O 2.20, O 2.37", "guest's_Bader_charge_e": 1.49, "cell's_moment_μB": 4.0, "guest's_Hirshfeld_moment_μB": 3.67, "highest_filled_level": {"over_the_film's_valence_edge_eV": -0.34, "share_on_the_guest": 0.91}, "lowest_empty_level": {"over_the_film's_valence_edge_eV": 1.24, "share_on_the_guest": 0.89}, "atoms_within_3.6_Å_of_the_guest_xyz": "O -0.36 0.01 2.01; O 1.59 -1.10 -0.85; O 1.21 1.75 -0.06; O -2.03 0.73 0.44; O -0.72 -1.94 -1.14; Si 0.77 -2.57 -0.78; Si -2.00 0.40 2.07; Si 0.18 3.04 0.02; O -1.06 2.71 -0.95; O 0.60 -3.02 0.77; Si 2.70 -0.11 -1.67; Si -2.46 2.08 -0.44; O -0.28 2.93 1.55; O 1.85 0.92 -2.60; Si 0.57 -0.68 3.24; Si 2.86 2.00 0.27; O 2.10 -0.59 2.77; O 3.47 0.72 -0.51"}}}, "+3": {"mean_from_its_crystal_eV": {"r²SCAN": 7.77, "r²SCAN+rVV10": 7.57, "PBEsol": 8.18}, "mean_from_the_free_atom_eV": {"r²SCAN": 3.15, "r²SCAN+rVV10": 2.69, "PBEsol": 2.53, "HSE06": 3.02, "DD-PBE0": 2.23}, "r²SCAN_lowest_sites": {"cell 1": {"from_its_crystal_eV": 7.94, "charge_correction_in_that_eV": 3.71, "film's_bonds_changed": "none", "neighbours_Å": "O 1.94, O 1.97, O 2.02, O 2.04, O 2.04", "guest's_Bader_charge_e": 1.89, "cell's_moment_μB": 5.0, "guest's_Hirshfeld_moment_μB": 4.13, "lowest_empty_level": {"over_the_film's_valence_edge_eV": -2.07, "share_on_the_guest": 0.87}, "atoms_within_3.6_Å_of_the_guest_xyz": "O 0.85 -0.12 -1.74; O 0.44 1.61 1.04; O -1.59 -0.48 1.16; O -1.61 0.89 -0.89; O 0.13 -1.98 -0.49; Si -2.51 0.77 0.51; Si 0.59 -1.76 -2.08; Si 1.09 1.14 -2.88; Si -0.74 2.90 1.35; O -2.19 2.17 1.19; Si -2.04 -2.10 1.53; Si 1.92 1.97 1.89; O -0.59 -2.80 1.74; Si 0.39 -3.29 0.57; Si -1.84 1.52 -2.47; O -0.33 1.91 -2.92"}, "cell 2": {"from_its_crystal_eV": 7.61, "charge_correction_in_that_eV": 3.43, "film's_bonds_changed": {"broken": {"Si–O": 1}, "made": {"Si–O": 1}}, "neighbours_Å": "O 1.76, O 2.02, O 2.07, O 2.10, O 2.15", "guest's_Bader_charge_e": 1.81, "cell's_moment_μB": 5.0, "guest's_Hirshfeld_moment_μB": 4.05, "lowest_empty_level": {"over_the_film's_valence_edge_eV": -1.09, "share_on_the_guest": 0.86}, "atoms_within_3.6_Å_of_the_guest_xyz": "O 0.40 0.13 -1.71; O 0.75 -1.77 0.61; O 0.38 1.92 0.67; O -1.85 1.01 0.00; O -1.54 -1.17 0.95; Si -1.12 2.50 0.13; Si -0.54 -2.33 1.57; Si -2.83 -0.26 0.46; Si 1.78 -0.34 -2.51; O 2.38 -1.46 -1.51; Si 2.17 -2.31 -0.16; Si 1.86 2.43 1.38; O -0.92 3.12 -1.30"}}}}, "run_times": ["the guest's starting places, by geometry alone, 2 runs: 9 to 11 s each on 4 vCPUs (AMD EPYC 9755).", "relaxations with a learned potential, and not DFT, 20 runs (109 atoms): 5 to 26 s each on one shared H100.", "relaxations at each charge, in r²SCAN at the searches' cutoff, in our DFT code, 2 runs (109 atoms): 331 to 366 s each on one H100.", "relaxations at each charge, in r²SCAN at the searches' cutoff, in our DFT code, 10 runs (109 atoms): 200 to 1,125 s each on 4 vCPUs (AMD EPYC 9755).", "single points in r²SCAN, then r²SCAN+rVV10, then PBEsol, with the search for lower states, in our DFT code, 12 runs (108 to 109 atoms): 51 to 722 s each on 8 vCPUs (AMD EPYC, AMD EPYC 9755).", "single points in HSE06, then DD-PBE0, with the search for lower states, in our DFT code, 2 runs (108 atoms): 14 to 21 s each on one H200.", "relaxations of the film with the guest taken out, in r²SCAN at the searches' cutoff, in our DFT code, 2 runs (108 atoms): 270 to 422 s each on 4 vCPUs (AMD EPYC 9755).", "single points in r²SCAN, with the search for lower states, in our DFT code (108 atoms): 45 s on 8 vCPUs (AMD EPYC 9755).", "single points in HSE06, then DD-PBE0, with the search for lower states, in our DFT code, 10 runs (109 atoms): 29 to 100 s each on one H100.", "the free atom in r²SCAN, in our DFT code (1 atoms): 56 s on 8 vCPUs (AMD EPYC).", "the free atom in r²SCAN+rVV10, in our DFT code (1 atoms): 90 s on 8 vCPUs (AMD EPYC).", "the free atom in PBEsol, in our DFT code (1 atoms): 75 s on 8 vCPUs (AMD EPYC).", "the free atom in HSE06, in our DFT code (1 atoms): 60 s on 8 vCPUs (AMD EPYC).", "the free atom in DD-PBE0, in our DFT code (1 atoms): 155 s on 8 vCPUs (AMD EPYC).", "the guest's own crystal, relaxed in r²SCAN, in our DFT code (1 atoms): 8 s on 8 vCPUs (AMD EPYC).", "the guest's own crystal, relaxed in r²SCAN+rVV10, in our DFT code (1 atoms): 10 s on 8 vCPUs (AMD EPYC).", "the guest's own crystal, relaxed in PBEsol, in our DFT code (1 atoms): 7 s on 8 vCPUs (AMD EPYC)."]}